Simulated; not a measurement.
{"formula": "Li2ZnSiO4", "space_group": "P2_1/c", "property": "band gap", "method": {"name": "HSE06, without phonons or spin–orbit coupling, but for the values that name the coupling", "program": "dft", "known_error": "In our tests on crystals other than halides to which it gave 4 to 6 eV, HSE06 missed 14 measured band gaps by 0.4 eV on average, nearly always too narrow, and 28 edges of absorption by as much, either way."}, "notes": ["The remaining notes are on the crystal's structure and ground state.", "A real form can lie above another if it is made at high pressure or temperature. DFT can also misrank two forms, as r²SCAN puts rutile above anatase, and hcp Co above bcc."], "caution": "The crystal's structure or ground state is in some doubt; see the notes after the results.", "values": {"band_gap_eV": 5.85, "gap_type": "direct", "valence_top_at": "Γ", "conduction_bottom_at": "Γ", "least_direct_gap_eV": 5.85, "band_gap_with_spin_orbit_eV": 5.84}, "structure": {"cell": {"a": 5.023, "b": 10.603, "c": 7.97, "beta": 128.45}, "sites": [["Li", "4e", 0.0388, 0.0761, 0.2405], ["Li", "4e", 0.1843, 0.1634, 0.9944], ["Zn", "4e", 0.3099, 0.665, 0.0003], ["Si", "4e", 0.4345, 0.0874, 0.7471], ["O", "4e", 0.1075, 0.0893, 0.7466], ["O", "4e", 0.2443, 0.6604, 0.5388], ["O", "4e", 0.3252, 0.16, 0.5309], ["O", "4e", 0.4489, 0.0574, 0.2453]], "relaxed_in": "r²SCAN", "starting_structure": "a calculated one from the Materials Project"}, "ground_state": {"method": "r²SCAN", "program": "dft", "energy_above_hull_meV_per_atom": 6, "band_gap_eV": 4.58, "magnetic_order": "none"}, "notes_on_the_results": {"notes": ["The gap with spin–orbit coupling is HSE06's, less the 0.01 eV that the coupling takes from the gap in r²SCAN on this structure.", "The remaining notes are on the crystal's structure and ground state.", "The crystal lies 6 meV per atom above another structure of this formula, one from OQMD in space group Pc."]}, "run_times": {"this_property": ["HSE06 single point with band energies (32 atoms, 18 k-points, bands at 8 k-points): 22 s on 16 vCPUs (AMD EPYC).", "r²SCAN+SOC single point with band energies (32 atoms, 36 k-points, with a search for the band edges over many further k-points): 19 s on 16 vCPUs (AMD EPYC).", "Together these used 11 vCPU-minutes.", "Of these, the runs added for a study of the band edges with spin–orbit coupling (methods run: r²SCAN+SOC) used 5.1 vCPU-minutes.", "A calculation may also rest on runs that weren't added for it."]}}